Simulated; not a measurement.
{"formula": "Y2Rh5ZnGa2", "space_group": "P4/mbm", "property": "relaxed structure and formation energy", "method": {"name": "r²SCAN", "program": "dft", "known_error": "On alloys and other crystals with few anions or none in our tests, it missed measured formation enthalpies by 0.05 eV per atom and volumes by 1.5% on average. Its competing phases and elements may have used any of our builds. Put on one zero, their energies agreed within 0.13 meV per atom in nine of ten, but about one magnetic run in fifty ended in another state."}, "notes": ["A learned potential took the relaxation's first steps, and DFT finished it. No distortion of lower symmetry was looked for, except any that an order of spins or orbitals brings, so the crystal may be unstable against one.", "The hull is built from a list of measured and predicted phases of these elements, in the same method. Most of those were relaxed by a learned potential and then loosely by DFT, which in a few left the potential's cell as it was.", "In our tests the cohesive energies of 22 transition metals missed by 0.4 eV per atom on average, and a compound carries its elements' errors in proportion.", "The states at the Fermi level are averaged over about 0.1 eV.", "A label such as Rh1 counts that element's sites, in the structure's order.", "The formation energy is relative to hcp Y (ferromagnetic in r²SCAN, unlike the real metal; the moments lower that metal by about 40 meV per Y atom), fcc Rh, hcp Zn and α-Ga.", "Our list of phases has no other structure of this formula, so none was compared."], "structure": {"cell": {"a": 9.733, "c": 3.466}, "sites": [["Y", "4g", 0.1729, 0.6729, 0], ["Rh", "2c", 0, 0.5, 0.5], ["Rh", "8j", 0.066, 0.2016, 0.5], ["Zn", "2a", 0, 0, 0], ["Ga", "4g", 0.3733, 0.8733, 0]], "relaxed_in": "r²SCAN", "before_relaxation": {"source": "a calculated one from the Alexandria database", "space_group": "P4/mbm", "cell": {"a": 9.818, "c": 3.499}, "sites": [["Y", "4g", 0.1734, 0.6734, 0], ["Rh", "2c", 0, 0.5, 0.5], ["Rh", "8j", 0.0657, 0.2013, 0.5], ["Zn", "2a", 0, 0, 0], ["Ga", "4g", 0.3737, 0.8737, 0]]}}, "values": {"formation_energy_eV_per_atom": -0.76, "energy_above_hull_meV_per_atom": 53, "cohesive_energy_eV_per_atom": 5.02, "band_gap_eV": 0.0, "states_at_fermi_level_per_eV_per_atom": 0.44, "unenhanced_sommerfeld_coefficient_mJ_per_K2_per_mol_of_atoms": 1.03, "density_g_per_cm3": 9.08, "volume_Å3_per_atom": 16.41, "magnetic_order": "none", "dimensions_of_bonding": 3, "is_polar": false, "nearest_neighbours_Å": {"Rh–Ga": 2.46, "Rh–Zn": 2.7, "Y–Ga": 2.76}, "neighbours": {"Y": "3 Ga (1 at 2.76 and 2 at 2.95 Å), 10 Rh (2 at 2.94, 4 at 3.09 and 4 at 3.15 Å) and 2 Y at 3.47 Å", "Rh1": "4 Ga at 2.46 Å, 4 Y at 2.94 Å and 4 Rh at 2.97 Å", "Rh2": "2 Ga at 2.48 Å, 2 Zn at 2.70 Å, 3 Rh (2 at 2.92 and 1 at 2.97 Å) and 4 Y (2 at 3.09 and 2 at 3.15 Å)", "Zn": "8 Rh at 2.70 Å [cube]", "Ga": "6 Rh (2 at 2.46 and 4 at 2.48 Å) and 3 Y (1 at 2.76 and 2 at 2.95 Å)"}, "shortest_distances_of_other_pairs_Å": {"Zn–Zn": 3.47, "Ga–Ga": 3.47, "Y–Zn": 3.6, "Zn–Ga": 3.84}, "lowest_mixture_of_other_formulas": [{"formula": "Y2Rh3Ga", "space_group": "R-3m", "share_of_atoms": 0.6, "formation_energy_eV_per_atom": -0.904, "structure_is_from": "OQMD"}, {"formula": "Rh2ZnGa", "space_group": "Fm-3m", "share_of_atoms": 0.4, "formation_energy_eV_per_atom": -0.676, "structure_is_from": "the Materials Project"}], "energy_above_that_mixture_meV_per_atom": 53}, "notes_on_the_results": {"notes": ["No lower state came from starting with parallel spins."]}, "run_times": {"relaxation_and_ground_state": ["The learned potential PET-MAD, first guess at the structure, which DFT may not use (20 atoms): 11 s on 4 vCPUs (AMD EPYC).", "r²SCAN single point, 2 runs (20 atoms): 25 s (108 k-points, light settings) and 54 s (32 k-points, spin-polarised) on 4 vCPUs (Intel Xeon).", "r²SCAN single point, 3 runs (20 atoms): from 13 s (108 k-points, spin-polarised, light settings) to 30 s (288 k-points) on 16 vCPUs (Intel Xeon), summing to 60 s.", "r²SCAN relaxation, 2 runs (20 atoms, 5 steps): 17 s (112 k-points) and 32 s (288 k-points) on 16 vCPUs (Intel Xeon).", "r²SCAN single point with band energies (20 atoms, 144 k-points, bands at 96 k-points): 20 s on 16 vCPUs (Intel Xeon).", "Together these used 40 vCPU-minutes."]}}